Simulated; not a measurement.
{"formula": "InAs", "space_group": "F-43m", "property": "a calculation that gave no result", "of": "the cohesive energy", "method": {"name": "diffusion Monte Carlo on cohesion, starting from the crystal as relaxed in r²SCAN+rVV10", "program": "Quantum ESPRESSO 7.5", "in_general": "Fixed-node diffusion Monte Carlo on LDA's orbitals with ccECP pseudopotentials, extrapolated from two supercells and two time steps, without vibrations or spin–orbit coupling. In our tests this set-up missed twelve simple crystals' measurements without zero-point energy (Goldzak et al., 2022) by 0.05 eV per atom on average and 0.12 at most. r²SCAN's average was 0.06. This set-up missed some compounds of Ti or later groups' metals by up to 0.8. Quantum ESPRESSO gives the crystal's orbitals and size corrections, and QMCPACK its energy. The free atoms are QMCPACK's on PySCF's orbitals, or PySCF's alone for H, Li, Be, Na and Mg. Our own scripts extrapolate the energies."}, "notes": ["Its times may leave out other runs that it had begun."], "structure": {"cell": {"a": 6.083}, "sites": [["In", "4a", 0, 0, 0], ["As", "4c", 0.25, 0.25, 0.25]], "relaxed_in": "r²SCAN+rVV10", "starting_structure": "a measured one from the Crystallography Open Database"}, "notes_on_the_results": {"notes": ["The calculation failed on InAs in F-43m. It has almost no gap in LDA, whose orbitals this tool takes, and the tool is set up only for a clear one."]}, "run_times": {"this_calculation": ["Quantum ESPRESSO, LDA ground states without and with the KZK finite-size correction (2 atoms, 6×6×6 k-mesh, 100 Ry cutoff): 6 s on 16 vCPUs (AMD EPYC)."]}}